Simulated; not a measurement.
{"formula": "SrZn2Al4", "space_group": "Cmmm", "property": "electric field gradients and quadrupole couplings", "method": {"name": "r²SCAN", "program": "dft", "known_error": "In our tests on 74 crystals, 83 quadrupole couplings of various elements lay typically 10% from the measured ones, and within 25% four times in five, though small ones can be far off."}, "notes": ["The gradients are for atoms at rest. Vzz is the tensor's principal value of largest size. A coupling is the size of eQVzz/h, for the isotope's tabulated quadrupole moment Q (Stone, IAEA, INDC(NDS)-0833, 2021). A site's number counts its element's sites in the structure's order."], "caution": "Some of these results are doubtful; see the notes after them.", "values": {"sites": {"Sr": {"Vzz_1e21_V_per_m2": 1.38, "asymmetry": 0.61, "isotope": "87Sr", "quadrupole_coupling_size_MHz": 10.2, "highest_NQR_line_MHz": 1.64}, "Zn": {"Vzz_1e21_V_per_m2": -1.09, "asymmetry": 0.62, "isotope": "67Zn", "quadrupole_coupling_size_MHz": 3.23, "highest_NQR_line_MHz": 0.909}, "Al1": {"Vzz_1e21_V_per_m2": 1.26, "asymmetry": 0.84, "Vzz_axis": "along a", "isotope": "27Al", "quadrupole_coupling_size_MHz": 4.47, "highest_NQR_line_MHz": 1.21}, "Al2": {"Vzz_1e21_V_per_m2": 1.36, "asymmetry": 0.33, "Vzz_axis": "along c", "isotope": "27Al", "quadrupole_coupling_size_MHz": 4.8, "highest_NQR_line_MHz": 1.41}}}, "structure": {"cell": {"a": 4.142, "b": 15.192, "c": 4.263}, "sites": [["Sr", "2a", 0, 0, 0], ["Zn", "4j", 0, 0.4155, 0.5], ["Al", "4i", 0, 0.312, 0], ["Al", "4j", 0, 0.187, 0.5]], "relaxed_in": "r²SCAN", "starting_structure": "a calculated one from the Alexandria database"}, "ground_state": {"method": "r²SCAN", "program": "dft", "energy_above_hull_meV_per_atom": 43, "magnetic_order": "none"}, "notes_on_the_results": {"notes": ["By Löwdin's projections, Al1's p orbital along the axis of Vzz holds 0.67 electrons, and the two across it 0.84 each on average; Al2's p orbital along the axis of Vzz holds 0.65 electrons, and the two across it 0.82 each on average. These counts move charge from anions to cations, so they compare only between sites with like neighbours, and to about 0.03 electron. In our tests an imbalance of under 0.2 electron followed the gradient poorly.", "At Sr and Zn, a coarser mesh of k-points may change the gradient by up to a quarter, or by 0.04 × 10²¹ V/m² where it is small.", "Where the asymmetry is near 1, Vzz's sign and axis say little."]}, "run_times": {"this_property": ["r²SCAN single point with electric field gradients, 2 runs (7 atoms): 10 s (1,350 k-points) and 13 s (2,940 k-points) on 16 vCPUs (AMD EPYC).", "r²SCAN single point (7 atoms, 672 k-points): 18 s on 4 vCPUs (AMD EPYC).", "Together these used 7.3 vCPU-minutes."]}}